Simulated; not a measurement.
{"formula": "ZrPt", "space_group": "Cmcm", "property": "relaxed structure and ground state", "method": {"name": "B3LYP", "program": "dft", "in_general": "The crystal is relaxed with density functional theory in a plane-wave PAW code, using B3LYP, a hybrid functional that was fitted to molecules, with a fifth of exact exchange, with spin. DFT starts from a learned potential's guess (PET-MAD or PET-OMat) where that lies near the starting structure, and from the starting structure too where the guess goes far. A few collinear magnetic orders are tried wherever a moment survives, and the relaxation keeps the starting symmetry unless such an order lowers it. All this is at 0 K, for perfectly ordered crystals, without zero-point energy, spin–orbit coupling, a Hubbard U or long-range dispersion forces. Here r²SCAN relaxes each crystal first and searches its magnetic orders. B3LYP then relaxes it again on a coarser k-mesh, and its energy is corrected to the usual mesh by the change that r²SCAN shows between the two. In HSE06, where we tested it, that leaves an error of about 2 meV per atom in an insulator, and up to 20 in a metal. Where both functionals give a crystal no moments and a gap of over 0.15 eV, and r²SCAN shows that the coarser mesh displaces its structure, that is corrected in the same way."}, "notes": ["B3LYP began from r²SCAN's result, and ran on a coarser k-mesh. Its energy is corrected to the usual mesh by the change that r²SCAN shows between the two, which in a metal leaves it uncertain by 5 to 20 meV per atom."], "structure": {"cell": {"a": 3.457, "b": 10.531, "c": 4.331}, "sites": [["Zr", "4c", 0, 0.1414, 0.25], ["Pt", "4c", 0, 0.407, 0.25]], "relaxed_in": "B3LYP", "starting_structure": "a calculated one from the Materials Project", "before_relaxation": {"space_group": "Cmcm", "cell": {"a": 3.433, "b": 10.407, "c": 4.282}, "sites": [["Zr", "4c", 0, 0.1413, 0.25], ["Pt", "4c", 0, 0.4077, 0.25]]}}, "values": {"volume_Å3_per_atom": 19.71, "density_g_per_cm3": 12.06, "formation_energy_eV_per_atom": -1.334, "band_gap_eV": 0.0, "magnetic_order": "none"}, "notes_on_the_results": {"notes": ["Relaxed ZrPt: space group Cmcm, 4 atoms in the primitive cell, 19.71 Å³ per atom, 12.06 g/cm³", "Neighbours: Zr has 7 Pt (1 at 2.80, 4 at 2.82 and 2 at 3.01 Å) and 8 Zr (2 at 3.46, 4 at 3.59 and 2 at 3.68 Å). Pt has 7 Zr (1 at 2.80, 4 at 2.82 and 2 at 3.01 Å) and 2 Pt at 2.92 Å.", "Formation energy: −1.334 eV per atom, from hcp Zr (space group P6_3/mmc) and fcc Pt (space group Fm-3m, ferromagnetic in the lowest state that our search found in B3LYP, unlike the real metal).", "Magnetism: no moments. No lower state with moments came from a search in r²SCAN, or from a start with high spins in B3LYP.", "r²SCAN had relaxed the crystal to 19.14 Å³ per atom.", "Band gap (B3LYP): none, so it is a metal."]}, "run_times": {"this_calculation": ["r²SCAN single point, 6 runs (4 atoms): from 3 s (315 k-points) to 11 s (2,700 k-points) on 4 vCPUs (AMD EPYC), summing to 35 s.", "r²SCAN relaxation (4 atoms, 480 k-points, 5 steps): 11 s on 4 vCPUs (AMD EPYC).", "r²SCAN relaxation (4 atoms, 3,000 k-points, 8 steps): 20 s on 16 vCPUs (AMD EPYC).", "B3LYP single point, 3 runs (4 atoms, 315 k-points): from 52 s to 3.6 min (spin-polarised) on 16 vCPUs (AMD EPYC), summing to 7.8 min.", "B3LYP relaxation (4 atoms, 315 k-points, 8 steps): 7.3 min on 16 vCPUs (Intel Xeon).", "Together these used 4.2 vCPU-hours."]}}